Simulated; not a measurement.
{"formula": "WSe2", "space_group": "P-6m2", "property": "surface energy and band edges", "of": {"face": "(0 0 0 1)", "termination": "Se, with W at 1.66 Å, Se at 3.33 Å, Se at 6.57 Å, W at 8.24 Å, Se at 9.90 Å and Se at 13.15 Å beneath it as cut"}, "method": {"name": "r²SCAN+rVV10 on a slab, with HSE06 for the band edges that are marked so", "program": "dft", "known_error": "In our tests on ten faces, ionisation energies were on average 0.4 eV off in HSE06 and 0.8 in r²SCAN, and up to 1.1 and 1.7 too low (MgO), and seven faces' affinities 0.3 and 0.4 eV off on average, and up to 0.9 and 1.2; the surface energy is untested."}, "notes": ["Layers, chains or molecules can stay where the learned potential left them, with forces under the limit, so the outer atoms' moves are unsure.", "The cut breaks no bond between nearest neighbours.", "The slab is bare and stoichiometric. A learned potential (PET-OMat) chose its cut and starting positions, from which r²SCAN+rVV10 relaxed it, with its middle held. A reconstruction may have been missed.", "The values leave out spin–orbit coupling.", "The remaining notes are on the crystal's structure and ground state.", "The gap in r²SCAN+rVV10 is typically 20 to 30% too narrow, by our tests."], "values": {"surface_energy_J_per_m2": 0.13, "cleavage_energy_meV_per_A2": 16.2, "ionisation_energy_eV": 5.08, "electron_affinity_eV": 3.88, "ionisation_energy_hse06_eV": 5.23, "electron_affinity_hse06_eV": 3.63, "gap_at_face_eV": 1.2, "tensile_surface_stress_averaged_over_directions_N_per_m": 0.0, "outer_atoms_move_out_from_slab_middle_A": {"Se": 0.0}}, "measured": ["Measured on WSe2 (P63/mmc): electron affinity 4 eV (n-type).", "Measured on WSe2 (P63/mmc): ionisation energy 5.3 eV ((0001) face, photoemission)."], "structure": {"cell": {"a": 3.299, "c": 20.329}, "sites": [["W", "1a", 0, 0, 0], ["W", "2h", "1/3", "2/3", 0.3234], ["Se", "2g", 0, 0, 0.2415], ["Se", "2g", 0, 0, 0.4053], ["Se", "2h", "1/3", "2/3", 0.0819]], "relaxed_in": "r²SCAN+rVV10", "starting_structure": "a calculated one from the Alexandria database", "slab": {"atoms": 18, "thickness_A": 40.7, "surface_cell": {"a": 3.3, "b": 3.3, "gamma": 120.0}}}, "ground_state": {"method": "r²SCAN+rVV10", "program": "dft", "energy_above_hull_meV_per_atom": 9, "magnetic_order": "none"}, "notes_on_the_results": {"notes": ["The remaining notes are on the crystal's structure and ground state.", "The crystal lies 9 meV per atom above another structure of this formula, a measured one (COD 9012193) in space group P6_3/mmc."]}, "run_times": {"this_property": ["The learned potential PET-OMat, first guess at the structure, which DFT may not use (9 atoms): 10 s on 4 vCPUs (AMD EPYC).", "The learned potential PET-OMat, screening and relaxations of candidate slabs (at most 128 atoms, 15 faces): 4.3 min on 16 vCPUs (AMD EPYC).", "r²SCAN+rVV10 relaxation in a fixed cell (9 atoms, 25 k-points, cell with vacuum, 2 steps): 8 s on 4 vCPUs (AMD EPYC).", "r²SCAN+rVV10 relaxation in a fixed cell (18 atoms, 25 k-points, cell with vacuum, 2 steps): 5 s on 16 vCPUs (AMD EPYC).", "r²SCAN+rVV10 single point, 4 runs: from 8 s (9 atoms, 16 k-points, cell with vacuum) to 22 s (18 atoms, 49 k-points, cell with vacuum) on 4 vCPUs (AMD EPYC), summing to 49 s.", "r²SCAN+rVV10 single point with band energies (18 atoms, 49 k-points, bands at 19 k-points, cell with vacuum): 14 s on 16 vCPUs (AMD EPYC).", "r²SCAN+rVV10 single point with band energies, 2 runs (9 atoms, bands at 1 k-point): 7 s (49 k-points) and 10 s (128 k-points) on 4 vCPUs (AMD EPYC).", "HSE06 single point with band energies (9 atoms, 128 k-points, bands at 5 k-points): 34 s on 16 vCPUs (AMD EPYC).", "HSE06 single point (9 atoms, 16 k-points, cell with vacuum): 12 s on 16 vCPUs (AMD EPYC).", "Together these used 91 vCPU-minutes."]}}